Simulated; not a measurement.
{"formula": "NaScO2", "space_group": "R-3m", "property": "band gap", "method": {"name": "HSE06, without phonons or spin–orbit coupling, but for the values that name the coupling", "program": "dft"}, "notes": ["HSE06's band edges were sought on its k-mesh, at points where the ground state's bands lie at or near their edges, and where its own levels pointed to a narrower gap. So a place that symmetry doesn't fix is usually taken from those bands, and is only rough.", "Coordinates of k are in the reciprocal axes of the conventional cell."], "caution": "The crystal's structure or ground state is in some doubt; see the notes after the results.", "structure": {"cell": {"a": 3.156, "c": 16.187}, "sites": [["Na", "3a", 0, 0, 0], ["Sc", "3b", 0, 0, 0.5], ["O", "6c", 0, 0, 0.2349]], "relaxed_in": "r²SCAN", "starting_structure": "a measured one from the Crystallography Open Database"}, "values": {"band_gap_eV": 5.83, "gap_type": "indirect", "valence_top_at": "Γ", "conduction_bottom_at": "zone-boundary point k = (0, 0.5, 1)", "least_direct_gap_eV": 6.54, "least_direct_gap_at": "near k = (0, 0.38, 1.23)", "band_gap_with_spin_orbit_eV": 5.82}, "ground_state": {"method": "r²SCAN", "program": "dft", "energy_above_hull_meV_per_atom": 0, "band_gap_eV": 4.59, "magnetic_order": "none"}, "notes_on_the_results": {"notes": ["The gap with spin–orbit coupling is HSE06's, less the 0.01 eV that the coupling takes from the gap in r²SCAN on this structure.", "The remaining notes are on the crystal's structure and ground state.", "Learned potentials relaxed some other structures of this formula and put them higher, and DFT didn't calculate them, so one may still be lower."], "on_the_method": {"known_error": "In our tests on crystals other than halides to which it gave 4 to 6 eV, HSE06 missed 14 measured band gaps by 0.4 eV on average, nearly always too narrow, and 28 edges of absorption by as much, either way."}}, "run_times": {"this_property": ["HSE06 single point with band energies (4 atoms, 108 k-points, bands at 4 k-points): 5 s on 16 vCPUs (AMD EPYC).", "r²SCAN+SOC single point with band energies (4 atoms, 196 k-points, with a search for the band edges over many further k-points): 7 s on 4 vCPUs (AMD EPYC).", "Together these used 1.8 vCPU-minutes.", "Of these, the runs added for a study of the band edges with spin–orbit coupling (methods run: r²SCAN+SOC) used 28 vCPU-seconds.", "A calculation may also rest on runs that weren't added for it."]}}